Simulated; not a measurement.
{"formula": "ScVO4", "space_group": "I4_1/a", "property": "spin–orbit splittings at the band edges", "method": {"name": "r²SCAN with spin–orbit coupling", "program": "dft", "known_error": "In our tests on 11 semiconductors with no atom heavier than tellurium, r²SCAN's split-off energies were typically 5% under the measured ones (in Carrier and Wei, arXiv:cond-mat/0403409), while its gaps are usually too narrow, and its spin splittings have had only one test against measurement (Sakano et al., arXiv:1205.3005)."}, "notes": ["The bands, and so the gap, were made self-consistent with spin–orbit coupling, with no atom moved.", "The crystal has an inversion, which with time reversal keeps every level twofold, so no band's spins are split.", "The remaining notes are on the crystal's structure and ground state.", "In our tests on thirteen oxides of pentavalent V, the gap in r²SCAN was from 13% narrower than the measured one to 30% wider, and more often wider."], "values": {"r²SCAN_gap_without_the_coupling_eV": 2.77, "r²SCAN_gap_with_the_coupling_eV": 2.77, "valence_top_at": "Γ", "conduction_bottom_at": "Γ", "valence_spin_splitting_meV": 0, "valence_spin_splitting_coefficient_α_eV_Å": 0, "conduction_spin_splitting_meV": 0, "conduction_spin_splitting_coefficient_α_eV_Å": 0}, "measured": ["Measured on ScVO4 (I41/amd): optical gap 3.49 eV (77 K, lowest band of the luminescence excitation spectrum)."], "structure": {"origin_choice": 2, "cell": {"a": 4.851, "c": 10.622}, "sites": [["Sc", "4a", 0, 0.25, 0.125], ["V", "4b", 0, 0.25, 0.625], ["O", "16f", 0.1618, 0.0111, 0.2929]], "relaxed_in": "r²SCAN", "starting_structure": "a calculated one from the Open Quantum Materials Database"}, "ground_state": {"method": "r²SCAN", "program": "dft", "energy_above_hull_meV_per_atom": 24, "magnetic_order": "none"}, "notes_on_the_results": {"notes": ["Without the coupling, neither edge is a threefold level that lies clear of the other bands, so no split-off energy is given.", "The remaining notes are on the crystal's structure and ground state.", "The crystal lies 24 meV per atom above another structure of this formula, a measured one (COD 4501809) in space group I4_1/amd."]}, "run_times": {"this_property": ["r²SCAN+SOC single point with band energies (12 atoms, 75 k-points, with a search for the band edges): 69 s on 16 vCPUs (Intel Xeon)."]}}